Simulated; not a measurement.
{"formula": "K2(HCO3)F·H2O", "space_group": "P2_1/m", "property": "refractive index and optical absorption", "method": {"name": "r²SCAN by independent particles, moved to HSE06's gap, without excitons, local fields, phonons or spin–orbit coupling", "program": "dft", "known_error": "In our tests on 54 crystals with direct gaps over 1.2 eV, it missed the refractive index measured below the gap by 3% on average, while Abbe numbers were about a quarter too high, and absorption near the edge was often only half the measured."}, "notes": ["Local fields, which are strong in a molecule or a molecular ion, would lower the index most along its bonds, and can halve the birefringence, though they hardly changed a carbonate's.", "The onsets share the error of HSE06's gap. In our tests on 19 crystals other than halides to which it gave over 6 eV, HSE06 missed the measured gap, mostly an edge of absorption, by 0.65 eV on average, and was usually too narrow.", "The remaining notes are on the crystal's structure and ground state.", "The gap in r²SCAN is typically 20 to 30% too narrow, by our tests."], "structure": {"cell": {"a": 5.431, "b": 7.152, "c": 7.443, "beta": 105.36}, "sites": [["K", "4f", 0.2048, 0.0033, 0.2657], ["H", "2e", 0.2881, 0.25, 0.8562], ["H", "2e", 0.291, 0.25, 0.6465], ["H", "2e", 0.6881, 0.25, 0.3901], ["C", "2e", 0.6902, 0.25, 0.1292], ["O", "2e", 0.1764, 0.25, 0.7279], ["O", "2e", 0.4503, 0.25, 0.0876], ["O", "2e", 0.8166, 0.25, 0.3141], ["O", "2e", 0.8313, 0.25, 0.0203], ["F", "2e", 0.5022, 0.25, 0.5103]], "relaxed_in": "r²SCAN", "starting_structure": "a measured one from the Crystallography Open Database"}, "values": {"refractive_index_at_long_wavelengths": 1.45, "electronic_permittivity": 2.11, "refractive_index_at_589_nm": 1.46, "refractive_index_at_589_nm_by_polarisation": {"along b": 1.4, "at 45° from c": 1.47, "at 29° from a": 1.52}, "birefringence_at_long_wavelengths": 0.116, "birefringence_at_589_nm": 0.12, "abbe_number": 79, "onset_of_direct_absorption_at_1_per_μm_eV": 7.77, "onset_above_band_gap_eV": 0.95, "onset_of_direct_absorption_at_10_per_μm_eV": 8.64, "direct_absorption_at_589_nm_per_μm": 0, "efficiency_of_an_ideal_solar_cell_0.5_μm_thick_by_direct_absorption_percent": 0.0}, "ground_state": {"method": "r²SCAN", "program": "dft", "energy_above_hull_meV_per_atom": 0, "magnetic_order": "none"}, "notes_on_the_results": {"notes": ["Every transition is moved up by 1.23 eV, which makes the least direct gap 6.82 eV, as in HSE06. That is also its band gap, to within 0.02 eV.", "The transition across r²SCAN's least direct gap, at Γ, is weak: its Kane energy 2|p|²/m is 0.05 eV, as a mean over polarisations. That is summed over the 2 transitions within about 0.03 eV of the lowest. The first transition at that point whose mean Kane energy is 1 eV or more lies 0.94 eV higher.", "Direct absorption that is under 1 per μm, but can still matter in a thick piece, begins at the least direct gap of 6.82 eV.", "Some polarisation reaches 1 per μm at 7.74 eV, and at 7.98 eV all of them do, a spread of 0.24 eV. The first polarisation lies nearly perpendicular to the ab plane and the last at 15° from a, 84° apart.", "Up to 14 eV, the mean ε₂, smoothed, has peaks of 2.5 at 9.1 eV, 1.9 at 9.8 eV and 1.3 at 12.6 eV."]}, "run_times": {"this_property": ["HSE06 single point with band energies (22 atoms, 24 k-points, bands at 5 k-points): 17 s on 16 vCPUs (AMD EPYC).", "r²SCAN single point with independent-particle optics, 2 runs (22 atoms, 60 k-points): 20 s (1 k-point for the optics, 44 empty bands) and 5.5 min (67 empty bands) on 4 vCPUs (AMD EPYC).", "Together these used 28 vCPU-minutes."]}}